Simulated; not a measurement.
{"film": "amorphous InGaZnO₄ of low density (4.75 g/cm³)", "defect": "one added F", "series": "Added F atoms in amorphous InGaZnO₄ of low density (4.75 g/cm³), from site to site", "method": "Plane-wave PAW DFT in our DFT code, at the one k-point (¼, ¼, ¼) and at the film's own fixed lattice. r²SCAN found the structures, with the middle of a smooth cutoff at 330 eV in the searches and then at 540 eV. HSE06, DD-PBE0 and HISS are single points at those structures, at 510 eV. DD-PBE0 has 1/ε∞ = 0.337 of exact exchange, by the film's calculated ε∞, and HISS is a double range-separated hybrid. An even number of electrons was relaxed without spin, and then tested for a lower magnetic state in r²SCAN, but not in the hybrids. \"HSE06, relaxed\" is no single point, but has each structure converged again in HSE06. At each charge DFT relaxed starting structures about the site. Where a first round of those gave a form of the wanted sort, with an even number of electrons, a learned potential proposed more. The lowest form of that sort was taken, which needn't be the lowest in the cell. Where hops were searched, it then settled, step by step, into any lower minimum that it reaches with its charge kept, either over less than 0.2 eV or, if that minimum is no hop away, by a way no higher than its lowest hop. The film wasn't annealed about it. Only the ion F⁻ was searched, between the film's atoms or in the place of an O that it pushes out. The first starts lay within about 3.5 Å of the chosen O, and were followed wherever they relaxed to. A formation energy has the Fermi level at the same method's conduction edge, counts F from ½F₂ at rest, and has Kumagai and Oba's correction for a charge's images. The edges are from a 2×2×2 mesh through Γ. Electrons that spread over more than a quarter of the atoms are the band's, and give no value. Atoms' charges and spins, lengths and harmonic wavenumbers are r²SCAN's, the last with all but the defect's own atoms held. A free energy adds the ideal gases, those atoms' modes and an O₂'s spin states, less the chosen O's three modes for each O of the film that those atoms include or replace, and no other change in the film's vibrations or edges. To see whether the glass itself had relaxed, each of r²SCAN's forms was undone and relaxed, which can miss a gain. A form one hop away wasn't, and may include one. It's the end of a hop that was recorded, and others may end lower. In, Ga and Zn count as bonded to O, F or N within 2.65, 2.35 and 2.5 Å, and to Cl within 0.35 more. Two anions are bonded within 2.1 Å, or 2.3 with Cl. A metal's count of O leaves out an added O₂. Its bond to O is broken or made if it passes that length by 0.15 Å on both sides. Coordinates are in Å from the middle of the defect's anions, or from the O that has most of a lone hole, as are a form's distances to the chosen site and to other forms. The film's change leaves out any atom that is added or taken out, with its bonds.", "film's_making": "The film is modelled by 8 cubic, periodic and stoichiometric cells of 168 atoms, with no surface and no hydrogen of their own. A learned potential cooled each from a melt, at 10 K/ps from 1,900 to 700 K, in a swollen box that it then released, which left it less dense, with wider voids. r²SCAN relaxed the cells to zero pressure, though a cube keeps a shear stress of about 1 GPa, and aged them: it put a vacancy (neutral, and +2) or a proton at each O, or a hydride beside each metal atom, relaxed, undid that and relaxed again, and kept any form that was over 0.04 eV lower with no O–O or metal–metal bond. A wider search can still find lower ones. A sputtered or ALD film isn't made so, and its structure may differ.", "known_errors": "At 30 sites of ten such defects in three compositions, r²SCAN's search was repeated with up to twice the starts and other random shakes. Of their 55 forms, 51 kept their energy within 0.05 eV. The other four differed by 0.3 to 0.5 eV (20 to 35% of r²SCAN's mean gap), two each way, so a search can miss a lower form. In cells four times as large, relaxed again in r²SCAN at the lower cutoff and with no new search, 55 formation energies moved by 0.13 eV, and 39 levels by 0.12 (root mean squares; both about 9% of that gap). Those of charged added O, of two holes and of two trapped electrons moved by up to 0.5. At the same structures, 16 r²SCAN levels differed in VASP by 0.04 eV, and 47 formation energies by 0.08 (root mean squares; 3 and 6% of that gap).", "lab_check": "No energy or level of this defect in an amorphous film was compared with a measurement, so those and their trends with composition are unchecked. In crystals, the enthalpies of making ZnF₂ and GaF₃ from their metals' oxides and F₂, with O₂ given off, were compared with measured ones, at 298 K and with r²SCAN's harmonic modes. HSE06's were 2.5% off (0.05 eV for each F; a root mean square), within our bar of 0.2 eV, r²SCAN's and DD-PBE0's 3%, and HISS's 6%. HSE06's gap of amorphous InGaZnO₄ is 21% under measured ones, and DD-PBE0's and HISS's are 8 to 9% over.", "cell": {"atoms": "In24 Ga24 Zn24 O96", "side_Å": 13.92, "film's_density_g/cm³": 4.75}, "site": "cell 1, site 143, an O that was chosen at random, apart from its cell's others", "cell's_gap_eV": {"r²SCAN": 1.61, "HSE06": 2.76, "DD-PBE0": 4.31, "HISS": 3.64, "HSE06, relaxed": 2.82}, "calculated_static_permittivity_in_the_correction": 8.0, "charges": [{"charge": "−1", "starting_structures": "45", "it_is": "a fluoride ion", "its_anions": [{"atom": "F", "its_metals_(and_how_many_O_each_has)": "Zn at 2.02 Å (3 O), In at 2.17 Å (4 O)", "Bader_charge_e": -0.8}], "from_the_chosen_site_Å": 5.35, "film's_change": {"furthest_move": "Zn by 0.43 Å"}, "atoms_within_3.5_Å_xyz": "F 0.00 0.00 0.00; Zn -1.16 -1.65 0.12; In 1.31 0.70 1.58; Zn 0.00 2.39 -0.85; O 0.24 2.38 1.05; O 1.15 -0.50 -2.53; O 0.17 -2.71 -0.88; O -1.02 -1.90 2.02; O 2.86 0.81 0.04; O -2.65 -1.19 -0.98; O -1.90 2.16 -1.14; Zn -2.37 0.40 -1.96; O 1.81 -1.20 2.22; In 2.96 -0.61 -1.48; Ga 0.37 -2.15 -2.63", "its_own_atoms'_wavenumbers_cm⁻¹": [394, 230, 177], "formation_energy_eV": {"r²SCAN": -3.61, "HSE06": -3.62, "DD-PBE0": -4.37, "HISS": -4.26, "HSE06, relaxed": -3.65}, "of_which_the_images'_correction_in_r²SCAN_eV": 0.15, "to_add_for_a_free_energy_eV": {"against": "1 bar of F₂", "100 °C": 0.32, "250 °C": 0.44}}], "note_on_the_runs": "A run of rough relaxations has up to four, with the time of all and the steps of the longest.", "run_times": ["rough r²SCAN relaxations of a search, in our DFT code, 13 runs (168 to 169 atoms): 85 to 2,335 s each on 4 vCPUs (AMD EPYC, Intel Xeon).", "relaxations with a learned potential, and not DFT (169 atoms): 7 s on one shared H100.", "r²SCAN relaxation and single point, in our DFT code (169 atoms): 700 s on 8 vCPUs (Intel Xeon).", "single points in HSE06, DD-PBE0, HISS, with the search for lower states, in our DFT code (169 atoms): 47 s on one H100.", "HSE06 relaxation and single point, in our DFT code (169 atoms): 26 s on one H100.", "r²SCAN force constants by finite differences, in our DFT code, 2 runs (168 to 169 atoms): 344 to 350 s each on 8 vCPUs (AMD EPYC, Intel Xeon).", "the molecule F₂ in each method, with its modes, in our DFT code (2 atoms): 210 s on 8 vCPUs (Intel Xeon).", "rough r²SCAN relaxations of a search, in our DFT code (168 atoms): 8 s on one H200.", "r²SCAN relaxation and single point, in our DFT code (168 atoms): 14 s on one H200.", "single points in HSE06, DD-PBE0, HISS, with the search for lower states, in our DFT code (168 atoms): 44 s on one H200.", "HSE06 relaxation and single point, in our DFT code (168 atoms): 23 s on one H200.", "single points in r²SCAN, HSE06, DD-PBE0, HISS, with the search for lower states, in our DFT code (168 atoms): 162 s on one H200.", "single points in HSE06, with the search for lower states, in our DFT code (168 atoms): 43 s on one H200."]}